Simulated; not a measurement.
{"formula": "LiInS2", "space_group": "Pna2_1", "property": "orbital make-up of the electronic states", "method": {"name": "r²SCAN, with Löwdin's projections of the states", "program": "our DFT code", "known_error": "In our tests on 61 crystals, our DFT code and VASP agreed within 0.05 eV on a centre and 1 point on a share nine times in ten, but another choice of orbitals often changes a share by 10 to 60% of itself, and typically moves a centre by 0.1 eV, or by 0.3 for an early metal's d and 0.7 for a metal's p."}, "notes": ["Our DFT code projects the states on free atoms' orbitals, made orthogonal by Löwdin's method, and our own script averages over energy, so counts and shares are approximate.", "A shell's centre is the mean energy of the middle 80% of its filled states, over all its element's atoms, and its marks are the means around their 10% and 90% points. Its count includes its share of the bonds, so a formally empty shell has one too.", "Energies are from the valence-band top, and states are counted down to −17 eV. A shell may have gaps between its marks, so its centre is a mean and needn't be a level. Weight in a distant band can pull a mark far out, and the centre too.", "The shares of the highest filled and the lowest empty state are means over any states that are degenerate with them. Those within 0.3 eV can differ, since a flatter band nearby can outweigh that state.", "These states are calculated without spin–orbit coupling, which would split In 5p.", "The remaining notes are on the crystal's structure and ground state.", "The gap in r²SCAN is typically 20 to 30% too narrow, by our tests."], "caution": "Some of these results are doubtful; see the notes after them.", "structure": {"cell": {"a": 6.934, "b": 8.095, "c": 6.527}, "sites": [["Li", "4a", 0.0852, 0.1242, 0], ["In", "4a", 0.0812, 0.6256, 0.0019], ["S", "4a", 0.081, 0.6279, 0.3818], ["S", "4a", 0.083, 0.1231, 0.3751]], "relaxed_in": "r²SCAN", "starting_structure": "a measured one from the Crystallography Open Database"}, "values": {"filled_shells": {"In 5s": {"electrons_per_atom": 0.9, "centre_eV": -5.62, "lower_mark_eV": -11.9, "upper_mark_eV": -3.6}, "In 5p": {"electrons_per_atom": 1.5, "centre_eV": null, "lower_mark_eV": null, "upper_mark_eV": -1.3}, "S 3p": {"electrons_per_atom": 4.9, "centre_eV": -1.5, "lower_mark_eV": -3.8, "upper_mark_eV": -0.4}}, "shares_within_0.3_eV_of_the_valence_band_top_percent": {"S 3p": 97, "In 5p": 1, "the rest": 2}, "shares_within_0.3_eV_of_the_conduction_band_bottom_percent": {"In 5s": 32, "S 3p": 27, "In 5p": 1, "the rest": 40}, "shares_of_the_highest_filled_state_percent": {"S 3p": 98, "the rest": 2}, "shares_of_the_lowest_empty_state_percent": {"In 5s": 31, "S 3p": 22, "the rest": 47}}, "ground_state": {"method": "r²SCAN", "program": "our DFT code", "energy_above_hull_meV_per_atom": 0, "magnetic_order": "none"}, "notes_on_the_results": {"notes": ["Part of In 5p lies far down, among the s bands, which pull its lower mark down to −11.5 eV, and can pull its centre too, which comes out at −4.83 eV, so neither is given as a value.", "The rest of the states lies in shells that aren't named, such as most elements' outer s, or in no orbital, as between the atoms. At the conduction-band bottom it is so large that the named shells are a poor description. Most metals' empty p shells aren't projected on, so their neighbours' counts and shares take in part of that weight."]}, "run_times": {"this_property": ["Our DFT code, r²SCAN single point with density of states (16 atoms, 48 k-points, 504-point k-mesh for the density of states): 33 s on 16 vCPUs (AMD EPYC)."]}}